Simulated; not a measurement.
{"formula": "Li8CoO6", "space_group": "P6_3cm", "property": "band gap and magnetic moments under pressure", "method": {"name": "r²SCAN+U (U = 2.3 eV on Co), from cells of slightly less and more volume with the shape and atoms relaxed, at 0 K", "program": "dft", "known_error": "In our tests of r²SCAN on nine mostly stiff crystals without moments, the gap's dE/d ln V was on average 1.0 eV from the measured one and its dE/dP 7 meV per GPa, though a soft crystal's error per GPa can be many times that, and those tests say nothing of a magnet's slopes."}, "notes": ["The remaining notes are on the crystal's structure and ground state.", "In our tests on oxides, the gap in r²SCAN with a U missed measured ones by 0.5 eV on average, and was about as often too wide as too narrow.", "r²SCAN+U can choose the wrong magnetic order, or give one to a crystal that really has none."], "caution": "Some of these results are doubtful; see the notes after them.", "structure": {"cell": {"a": 5.475, "c": 10.711}, "sites": [["Li", "4b", "1/3", "2/3", 0], ["Li", "6c", 0.3135, 0, 0.139], ["Li", "6c", 0.3912, 0, 0.7788], ["Co", "2a", 0, 0, 0.4106], ["O", "2a", 0, 0, 0.2395], ["O", "4b", "1/3", "2/3", 0.1902], ["O", "6c", 0.3123, 0, 0.9575]], "relaxed_in": "r²SCAN+U (U = 2.3 eV on Co)", "starting_structure": "a calculated one from the Materials Project"}, "values": {"gap_slope_with_pressure_meV_per_GPa": -8.0, "gap_slope_with_log_volume_eV": 0.64, "least_direct_gap_slope_with_log_volume_eV": 0.43, "log_moment_slope_with_log_volume": 0.02, "hydrostatic_bulk_modulus_GPa": 79.9}, "ground_state": {"method": "r²SCAN+U", "program": "dft", "energy_above_hull_meV_per_atom": 26, "band_gap_eV": 1.48, "magnetic_order": "ferromagnetic", "kind_of_order_is_decided_in_this_method": false}, "notes_on_the_results": {"notes": ["With 2% less and more volume (steps of 0.02 in ln V), and the shape and atoms relaxed, in the same magnetic order, the pressure changes by +1.66 and −1.53 GPa, which is a bulk modulus of 79.9 GPa. Each 1% of volume changes a by 0.33% and c by 0.35%.", "The r²SCAN+U gap changes by −12 meV when squeezed and by +13 meV when stretched, so dE/d ln V is 0.64 eV and dE/dP is −8.0 meV per GPa.", "The least direct gap changes by −8 meV when squeezed and by +9 meV when stretched, so its dE/d ln V is 0.43 eV and its dE/dP is −5.4 meV per GPa.", "The integral of the spin density's size, which is 0.34 μB per atom, changes by −0.05% when squeezed and by +0.05% when stretched, so d ln m/d ln V is 0.02. The net moment doesn't change.", "A slope of under 1 eV in the volume is within the method's error, so even its sign is unsure.", "The remaining notes are on the crystal's structure and ground state.", "Learned potentials relaxed some other structures of this formula and put them higher, and DFT didn't calculate them, so one may still be lower."]}, "run_times": {"this_property": ["r²SCAN+U relaxation in a fixed cell, 5 runs (30 atoms, 196 k-points, spin-polarised): from 24 s (1 step) to 51 s (5 steps) on 16 vCPUs (AMD EPYC), summing to 3.1 min.", "r²SCAN+U single point with band energies, 3 runs (30 atoms, 196 k-points, bands at 35 k-points, spin-polarised): 28 to 32 s each on 16 vCPUs (AMD EPYC), summing to 89 s.", "Together these used 74 vCPU-minutes."]}}